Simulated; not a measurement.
{"formula": "FeB", "space_group": "Pnma", "property": "relaxed structure and ground state", "method": {"name": "r²SCAN", "program": "dft", "in_general": "The crystal is relaxed with density functional theory in a plane-wave PAW code, using r²SCAN, a meta-GGA functional, with spin. DFT starts from a learned potential's guess (PET-MAD or PET-OMat) where that lies near the starting structure, and from the starting structure too where the guess goes far. A few collinear magnetic orders are tried wherever a moment survives, and the relaxation keeps the starting symmetry unless such an order lowers it. All this is at 0 K, for perfectly ordered crystals, without zero-point energy, spin–orbit coupling, a Hubbard U or long-range dispersion forces.", "caveats": ["In our tests r²SCAN made most magnetic metals' net moments too large, a few by over half. A weak moment can be several times too large, and even a large one may not be real.", "r²SCAN puts the magnetic metals Cr, Fe and Co too low in energy beside many of their compounds, so one that has been made can seem unstable, most of all where that element is among its competing phases. In our tests, the formation energies of CoSb, Co₂P, Zr₂Co, HfCo₂, FeGe, FeSi and Cr₃Si lay about 0.1 to 0.2 eV per atom above measured ones, but those of Pt's alloys with Cr or Fe (CrPt₃, FePt, FePt₃ and Fe₃Pt) lay about as far below."]}, "notes": ["r²SCAN puts the magnetic metals Cr, Fe and Co too low in energy beside many of their compounds, so one that has been made can seem unstable, most of all where that element is among its competing phases. In our tests, the formation energies of CoSb, Co₂P, Zr₂Co, HfCo₂, FeGe, FeSi and Cr₃Si lay about 0.1 to 0.2 eV per atom above measured ones, but those of Pt's alloys with Cr or Fe (CrPt₃, FePt, FePt₃ and Fe₃Pt) lay about as far below.", "In our tests r²SCAN made most magnetic metals' net moments too large, a few by over half. A weak moment can be several times too large, and even a large one may not be real."], "values": {"volume_Å3_per_atom": 8.13, "density_g_per_cm3": 6.81, "formation_energy_eV_per_atom": -0.246, "cohesive_energy_eV_per_atom": 5.67, "band_gap_eV": 0.0, "magnetic_order": "antiferromagnetic", "net_spin_moment_μB_per_formula_unit": 0.0, "largest_atomic_spin_moment_μB": 2.19}, "structure": {"cell": {"a": 5.488, "b": 2.926, "c": 4.05}, "sites": [["Fe", "4c", 0.1806, 0.25, 0.1207], ["B", "4c", 0.0357, 0.25, 0.6156]], "relaxed_in": "r²SCAN", "starting_structure": "a measured one from the Crystallography Open Database", "before_relaxation": {"space_group": "Pnma", "cell": {"a": 5.502, "b": 2.948, "c": 4.06}, "sites": [["Fe", "4c", 0.1771, 0.25, 0.1199], ["B", "4c", 0.0363, 0.25, 0.6141]]}}, "measured": ["Measured at 300 K: a = 5.502 Å, b = 2.948 Å and c = 4.060 Å (Bocarsly et al., Chemistry of Materials, 2019; COD 4003012). The relaxed volume is 1.2% smaller. In the measured cell, the relaxed fractional coordinates put every atom within 0.02 Å of its measured place."], "notes_on_the_results": {"notes": ["Relaxed FeB: space group Pnma, 8 atoms in the primitive cell, 8.13 Å³ per atom, 6.81 g/cm³", "Neighbours: Fe has 7 B at 2.14 to 2.19 Å and 10 Fe at 2.61 to 2.94 Å. B has 2 B at 1.78 Å (111° apart) and 7 Fe at 2.14 to 2.19 Å.", "Formation energy: −0.246 eV per atom, from ferromagnetic bcc Fe (space group Im-3m) and α-rhombohedral B (space group R-3m).", "Cohesive energy: 5.67 eV per atom, from free atoms. The elements' own are Fe 4.67, B 6.19. The calculated values leave out spin–orbit coupling, which lowers the cohesive energy of this crystal by 0.03 eV per atom, to 5.64. That estimate has only the changes in the elements' own cohesive energies.", "Magnetism: antiferromagnetic, with no net moment. Spins are parallel out to 2.61 Å, and opposed in half of the Fe–Fe pairs at 2.65 Å and in 1/4 at 2.93 Å. The moments within atomic spheres, whose radii are about 0.4 of each atom's shortest bond and so grow with it, are Fe ±2.19 and ±1.90; B ±0.06 and ±0.03 μB.", "This is the lowest state found from 21 collinear starts. On the structure relaxed from parallel spins, rougher runs with fewer k-points give the states these energies in meV per Fe, by the share of Fe–Fe pairs that are opposed: parallel, 0; this order (1/6 at 2.63 Å, none at 2.92 Å, half at 2.94 Å and half at 3.93 Å), +6.6; 1/3 at 2.63 Å, none at 2.92 Å, half at 2.94 Å and all at 3.93 Å, +29; 1/3 at 2.63 Å, none at 2.92 Å, all at 2.94 Å and all at 3.93 Å, +41; all at 2.63 Å, none at 2.92 Å, none at 2.94 Å and all at 3.93 Å, +113. With each relaxed and with the full k-points, this state lies 10.5 meV per Fe below parallel spins. The list leaves out further states, from +50 up.", "This order strains the crystal by up to 0.3% and shifts atoms by up to 0.04 Å, which is averaged out in the structure above.", "Band gap (r²SCAN): none, so it is a metal. The density of states at the Fermi level, averaged over about 0.1 eV, is 0.42 per eV per atom."]}, "run_times": {"this_calculation": ["r²SCAN single point, 17 runs (8 atoms): from 5 s (490 k-points, light settings) to 31 s (420 k-points, spin-polarised, light settings) on 4 vCPUs, summing to 5.8 min.", "r²SCAN single point, 15 runs (spin-polarised): from 7 s (16 atoms, 288 k-points, light settings) to 48 s (16 atoms, 648 k-points) on 16 vCPUs, summing to 3.7 min.", "r²SCAN relaxation, 3 runs (spin-polarised): from 40 s (8 atoms, 630 k-points, 10 steps) to 1.9 min (16 atoms, 280 k-points, 8 steps) on 16 vCPUs (AMD EPYC), summing to 3.9 min.", "r²SCAN single point with band energies (16 atoms, 648 k-points, bands at 449 k-points, spin-polarised): 83 s on 16 vCPUs (AMD EPYC).", "Together these used 2.8 vCPU-hours."]}}